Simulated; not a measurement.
{"formula": "NiSnO3", "space_group": "R3c", "property": "surface energy and band edges", "of": {"face": "(0 1 -1 2)", "terminations": ["O, with Ni at 0.37 Å beneath it as cut", "O, with Sn at 0.36 Å beneath it as cut"]}, "method": {"name": "r²SCAN+U (U = 2.4 eV on Ni) on a slab", "program": "dft"}, "notes": ["Those differ slightly, which adds to the error of any difference between the runs, and can by itself fail a check.", "The cut breaks 6.9 Ni–O (2.05 Å) and 6.9 Sn–O (2.03 Å) bonds per nm², for the two new faces together.", "The slab's two sides differ, so its energy and stress are their means, and any pair of numbers is in the order of the terminations.", "With a U, the d or f electrons at a face may have several states, and no other was sought.", "The slab is bare and stoichiometric. A learned potential (PET-OMat) chose its cut.", "The values leave out spin–orbit coupling.", "The remaining notes are on the crystal's structure and ground state.", "In our tests on oxides of divalent Mn or Ni, the gap in r²SCAN with a U was mostly too narrow, by up to 1.8 eV.", "r²SCAN+U can choose the wrong magnetic order, or give one to a crystal that really has none."], "caution": "Some of these results are doubtful; see the notes after them.", "structure": {"cell": {"a": 5.221, "c": 14.012}, "sites": [["Ni", "6a", 0, 0, 0], ["Sn", "6a", 0, 0, 0.2048], ["O", "18b", 0.0332, 0.3647, 0.2691]], "relaxed_in": "r²SCAN+U (U = 2.4 eV on Ni)", "starting_structure": "a calculated one from the Alexandria database", "slab": {"atoms": 50, "thickness_A": 19.0, "surface_cell": {"a": 5.22, "b": 5.56, "gamma": 90.0}}}, "values": {"mean_surface_energy_J_per_m2": null, "ionisation_energy_eV": null, "electron_affinity_eV": null}, "ground_state": {"method": "r²SCAN+U", "program": "dft", "energy_above_hull_meV_per_atom": 22, "magnetic_order": "antiferromagnetic"}, "notes_on_the_results": {"notes": ["As cut, the slab has an electric field inside, from a polar cut or from charge that passes between its sides, and it wasn't relaxed. Another termination of this face needn't have one. Such a field tilts a slab's levels, and makes its energy depend on its thickness. So its figures are unreliable, and none is given as a value.", "The remaining notes are on the crystal's structure and ground state.", "Learned potentials relaxed some other structures of this formula and put them higher, and DFT didn't calculate them, so one may still be lower."], "on_the_method": {"known_error": "None applies, since it gives no value."}}, "run_times": {"this_property": ["The learned potential PET-OMat, first guess at the structure, which DFT may not use (10 atoms): 12 s on 4 vCPUs (AMD EPYC).", "The learned potential PET-OMat, screening and relaxations of candidate slabs, 4 runs (at most 96 atoms): from 55 s (1 face) to 4.0 min (13 faces) on 16 vCPUs, summing to 7.4 min.", "r²SCAN+U relaxation in a fixed cell, 8 runs (spin-polarised, cell with vacuum): from 38 s (30 atoms, 16 k-points, 5 steps) to 16 min (100 atoms, 28 k-points, 6 steps) on 16 vCPUs (AMD EPYC), summing to 32 min.", "r²SCAN+U single point, 17 runs (spin-polarised): from 26 s (40 atoms, 6 k-points, cell with vacuum) to 9.4 min (60 atoms, 66 k-points, cell with vacuum) on 16 vCPUs (AMD EPYC), summing to 52 min.", "r²SCAN+U single point, 5 runs (spin-polarised): from 20 s (10 atoms, 96 k-points) to 66 s (20 atoms, 72 k-points) on 4 vCPUs (AMD EPYC), summing to 2.7 min.", "r²SCAN+U single point, 2 runs (100 atoms, 66 k-points, spin-polarised, cell with vacuum): 19 min each on 32 vCPUs (AMD EPYC).", "r²SCAN+U single point with band energies (60 atoms, 12 k-points, bands at 29 k-points, spin-polarised, cell with vacuum): 2.6 min on 16 vCPUs (AMD EPYC).", "r²SCAN+U single point with band energies (10 atoms, 4×4×4 k-mesh, bands at 1 k-point, spin-polarised): 12 s on 4 vCPUs (AMD EPYC).", "HSE06 single point with band energies (10 atoms, 4×4×4 k-mesh, bands at 1 k-point, spin-polarised): 40 s on 16 vCPUs (AMD EPYC).", "HSE06 single point, 2 runs (spin-polarised, cell with vacuum): 23 min (40 atoms, 6 k-points) and 2.5 h (30 atoms, 16 k-points) on 16 vCPUs (AMD EPYC).", "r²SCAN+U single point (50 atoms, 16 k-points, spin-polarised, cell with vacuum): 5.8 min on 16 vCPUs (AMD EPYC).", "r²SCAN+U single point (50 atoms, 110 k-points, spin-polarised, cell with vacuum): 21 min on 32 vCPUs (AMD EPYC).", "HSE06 single point, unfinished (60 atoms, 12 k-points, spin-polarised, cell with vacuum): 6.6 h on 16 vCPUs (AMD EPYC).", "Together these used 209 vCPU-hours.", "These runs were for 5 cuts of its faces together."]}}